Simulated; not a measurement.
{"formula": "NiScF6", "space_group": "R-3", "property": "lattice thermal conductivity", "of": {"temperature_K": 600}, "method": {"name": "the phonons' Boltzmann equation with three-phonon, four-phonon and isotope scattering but none by spins, and wave-like tunnelling between branches, on forces from r²SCAN+U", "program": "The DFT code, phono3py 4.13 and FourPhonon 1.3, with our own scripts for the force constants", "known_error": "In our test of r²SCAN near 300 K on 7 crystals with such strongly damped phonons, it was typically a factor of 1.4 from the measured value, and mostly too low. None of those was a metal or a magnet, or held hydrogen."}, "notes": ["The crystal is taken as perfectly ordered, and any mixing of its elements on one kind of site, as in a solid solution, would usually lower the conductivity, and greatly if their masses differ widely.", "The conductivity is a mean over directions, for the perfect lattice as it is at 0 K, whether or not that survives to this temperature.", "The force constants were fitted to the forces in 84 randomly displaced supercells, with Born charges found by perturbation theory with PBEsol+U, on the crystal as relaxed in that, with a U of 6.2 eV on Ni.", "The forces are those of the antiferromagnetic state that was calculated, at 0 K. Heat that the spins carry is left out, and so is their scattering of phonons. That scattering would lower the lattice's part, above all where the spins are disordered. In our test at 300 K, MnF₂, MnO and MnTe, and NiO and Fe₂O₃ with a U, came out at 0.7 to 1.4 times their measured conductivities, but Cr₂O₃ at 3.4 times.", "The strongest bonds set the cubic forces' share, which says little of a loosely held atom.", "The carriers' medians are weighted by the heat that each mode carries, and that of the free path needn't be the product of the other two. These medians follow whichever modes still carry the heat, so more scattering can raise them.", "Branches are counted from the lowest at each wavevector.", "The phonons' mesh has 1,089 wavevectors, and a listed mode's share of the heat is that of all its equivalent wavevectors together. The modes nearest Γ also stand for the longer waves that the mesh misses, so their shares, and those of the lowest frequencies, depend on the mesh. The four-phonon rates are sampled at random, so the lifetime and share of a mode that is scattered mostly that way can be far off.", "Tunnelling between branches is in the conductivity, and is left out of the shares of the heat and of the medians.", "The heat capacity and the diffusivity too are the vibrations' alone.", "Wavevectors q are in the reciprocal axes of the conventional cell.", "The remaining notes are on the crystal's structure and ground state.", "In our tests on five chlorides and bromides, the gap in r²SCAN with a U was up to 1.5 eV too narrow. We have tested no fluoride, whose gap may be several eV too narrow.", "r²SCAN+U can choose the wrong magnetic order, or give one to a crystal that really has none."], "caution": "Some of these results are doubtful; see the notes after them.", "structure": {"cell": {"a": 5.159, "c": 13.523}, "sites": [["Ni", "3a", 0, 0, 0], ["Sc", "3b", 0, 0, 0.5], ["F", "18f", 0.06, 0.3454, 0.5861]], "relaxed_in": "r²SCAN+U (U = 2.4 eV on Ni)", "starting_structure": "a calculated one from the Open Quantum Materials Database"}, "values": {"conductivity_W_per_m_K": 3.0, "conductivity_by_axis_W_per_m_K": {"a": 2.7, "b": 2.7, "c": 3.6}, "isotopically_pure_conductivity_W_per_m_K": 3.0, "conductivity_in_100_nm_grains_W_per_m_K": 2.8, "conductivity_by_axis_within_one_100_nm_grain_W_per_m_K": {"a": 2.6, "b": 2.6, "c": 3.3}, "frequency_below_which_heat_is_carried_in_100_nm_grains_cm-1": {"50%": 83, "90%": 351}, "percent_of_heat_by_the_lowest_three_branches_in_100_nm_grains": 66, "lattice_thermal_diffusivity_mm2_per_s": 1.0, "isochoric_heat_capacity_MJ_per_m3_K": 3.03, "heat_carriers": {"median_free_path_nm": 4.7, "median_speed_km_per_s": 3.1, "median_lifetime_ps": 1.5, "percent_of_heat_capacity_that_carries_half_the_heat": 2.8}, "frequency_below_which_heat_is_carried_cm-1": {"50%": 77, "90%": 344}, "percent_of_heat_by_frequency_cm-1": {"0 to 50": 29, "50 to 100": 35, "100 to 150": 8, "150 to 200": 6, "200 to 250": 3, "250 to 300": 4, "300 to 350": 6, "350 to 400": 5, "over 400": 4}, "percent_of_heat_by_branch": {"1": 29, "2": 27, "3": 13, "4": 1, "5": 2, "6": 2, "7 to 24": 26}, "modes_that_carry_the_most_heat": [{"branch": 2, "at": "q = (1/11, 0, 0)", "equivalent_wavevectors": 6, "frequency_cm-1": 23, "speed_km_per_s": 4.2, "lifetime_ps": 12, "percent_of_heat": 3.4}, {"branch": 1, "at": "q = (1/11, 0, 0)", "equivalent_wavevectors": 6, "frequency_cm-1": 19, "speed_km_per_s": 4.0, "lifetime_ps": 14, "percent_of_heat": 3.4}, {"branch": 2, "at": "q = (0, 1/11, 1/3)", "equivalent_wavevectors": 6, "frequency_cm-1": 30, "speed_km_per_s": 4.1, "lifetime_ps": 12, "percent_of_heat": 3.2}, {"branch": 3, "at": "q = (1/11, 0, 0)", "equivalent_wavevectors": 6, "frequency_cm-1": 32, "speed_km_per_s": 5.5, "lifetime_ps": 5.1, "percent_of_heat": 2.4}, {"branch": 3, "at": "q = (0, 0, 1/3)", "equivalent_wavevectors": 2, "frequency_cm-1": 42, "speed_km_per_s": 5.0, "lifetime_ps": 7.7, "percent_of_heat": 1.4}, {"branch": 1, "at": "q = (0, 1/11, 1/3)", "equivalent_wavevectors": 6, "frequency_cm-1": 27, "speed_km_per_s": 2.8, "lifetime_ps": 10, "percent_of_heat": 1.3}, {"branch": 1, "at": "q = (1/11, 0, 1/3)", "equivalent_wavevectors": 6, "frequency_cm-1": 23, "speed_km_per_s": 2.2, "lifetime_ps": 14, "percent_of_heat": 1.2}, {"branch": 2, "at": "q = (1/11, 1/11, 1/3)", "equivalent_wavevectors": 6, "frequency_cm-1": 45, "speed_km_per_s": 4.5, "lifetime_ps": 4.0, "percent_of_heat": 1.0}], "heat_capacity_weighted_anharmonic_linewidth_percent_of_frequency": 7.0, "cubic_forces_at_classical_thermal_displacements_percent_of_harmonic": 29, "four_phonon_percent_of_heat_carrying_phonons_scattering": 21, "tunnelling_percent_of_conductivity": 24}, "ground_state": {"method": "r²SCAN+U", "program": "dft", "energy_above_hull_meV_per_atom": 31, "magnetic_order": "antiferromagnetic"}, "notes_on_the_results": {"notes": ["The conductivity would be 23% higher without four-phonon scattering, and 2% lower in the relaxation-time approximation.", "Our own correction for the longest sound waves, which phono3py's mesh samples poorly, gives 6% of the conductivity.", "The grains' walls are taken to scatter every phonon. The conductivity in grains includes 0.73 W/(m K) of tunnelling, which was calculated again with the walls' scattering added to the modes' widths. The values by axis within one grain include tunnelling.", "Tunnelling isn't calculated again for the mean values without four-phonon scattering and with one isotope of each element, but is held at 0.73 W/(m K).", "By the fitted force constants, the lowest optical mode at Γ is 118 cm⁻¹, with 100% of its kinetic energy on F; and the lowest mode of the waves that double the cell, at q = (0, 1/2, 1), is 67 cm⁻¹, with 44% of its kinetic energy on F, 32% on Ni and 23% on Sc. A mode can be low because its atoms are heavy, so these shares needn't show which atom is held most loosely.", "At 600 K its phonons are strongly damped. Heat then also shifts their frequencies, which is left out, and can change the value by a third or more.", "A separate calculation of its harmonic spectrum, by frozen waves, found no imaginary mode at its own wavevectors."]}, "run_times": {"this_property": ["Drawing of randomly displaced supercells: 1 s on 4 vCPUs (AMD EPYC).", "r²SCAN+U single point, 88 runs (spin-polarised): from 20 s (48 atoms, 2×2×2 k-mesh) to 7.0 min (80 atoms, 18 k-points) on 16 vCPUs (Intel Xeon), summing to 3.2 h.", "PBEsol+U single point, 5 runs (16 atoms, spin-polarised): from 11 s (32 k-points, light settings) to 39 s (196 k-points) on 4 vCPUs (Intel Xeon), summing to 90 s.", "PBEsol+U search for the lowest filling of the orbitals, 2 runs (16 atoms, 16 k-points, spin-polarised, light settings): 7 s to 6.4 min each on 4 vCPUs (Intel Xeon).", "PBEsol+U relaxation (16 atoms, 49 k-points, spin-polarised, 6 steps): 17 s on 16 vCPUs (Intel Xeon).", "PBEsol+U single point with band energies, 2 runs (16 atoms, 196 k-points, spin-polarised): 11 s (bands at 3 k-points) and 22 s (bands at 46 k-points) on 16 vCPUs (Intel Xeon).", "PBEsol+U DFPT permittivity and Born charges with their ground state (16 atoms, 75 k-points, further k-points of its own for the field's response, spin-polarised): 82 s on 16 vCPUs (Intel Xeon).", "phono3py and FourPhonon, phonon Boltzmann transport with three-phonon scattering and randomly sampled four-phonon processes, after a fit of force constants to given forces (8 atoms, 1,089 three-phonon q-points): 2.3 min on 16 vCPUs (AMD EPYC).", "Together these used 52 vCPU-hours."]}}